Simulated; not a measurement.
{"formula": "HgIn2TeS3", "space_group": "P1", "property": "effective masses", "method": {"name": "r²SCAN+rVV10 without spin–orbit coupling or phonons, as the bare bands' conductivity masses, averaged over each edge's carriers at 300 K", "program": "The DFT code and BoltzTraP2 26.3.1", "known_error": "In our tests against HSE06 with spin–orbit coupling, r²SCAN's mean masses were 8% off for the electrons of 12 semiconductors and 13% off for the holes of nine, which were mostly too light."}, "notes": ["A carrier's mass is the harmonic mean over directions.", "The distance to the next band is the least at one k-point, among the states within 0.1 eV of the edge.", "Spin–orbit coupling on its heavy atoms can change the masses markedly.", "The remaining notes are on the crystal's structure and ground state.", "Without spin–orbit coupling, a narrow gap in r²SCAN+rVV10 of a compound of Sb, Te, Hg or Tl can be too wide as well as too narrow."], "values": {"electron_mass_mₑ": 0.17, "electron_masses_by_direction_mₑ": {"at 9° from [11−1]": 0.14, "at 9° from [1−10]": 0.16, "at 8° from [111]": 0.22}, "electron_density_of_states_mass_mₑ": 0.16, "effective_density_of_conduction_states_at_300_K_per_cm3": 1.6e+18, "conduction_bottom_at": "Γ", "distance_to_the_next_conduction_band_eV": 1.74, "hole_mass_mₑ": 0.54, "hole_masses_by_direction_mₑ": {"at 4° from [11−1]": 0.22, "at 15° from [111]": 1.3, "at 12° from [1−10]": 3.0}, "hole_density_of_states_mass_mₑ": 0.95, "effective_density_of_valence_states_at_300_K_per_cm3": 2.3e+19, "valence_top_at": "Γ", "distance_to_the_next_valence_band_eV": 0.14}, "structure": {"cell": {"a": 5.813, "b": 5.887, "c": 6.91, "alpha": 112.84, "beta": 112.84, "gamma": 91.95}, "sites": [["Hg", "1a", 0, 0, 0], ["In", "1a", 0.4971, 0.4918, 0.996], ["In", "1a", 0.754, 0.2675, 0.5102], ["Te", "1a", 0.3538, 0.8519, 0.3048], ["S", "1a", 0.1239, 0.1266, 0.7328], ["S", "1a", 0.6029, 0.6217, 0.7345], ["S", "1a", 0.8724, 0.3886, 0.2506]], "relaxed_in": "r²SCAN+rVV10", "starting_structure": "a calculated one from the Open Quantum Materials Database"}, "ground_state": {"method": "r²SCAN+rVV10", "program": "dft", "energy_above_hull_meV_per_atom": 67, "magnetic_order": "none"}, "run_times": {"this_property": ["r²SCAN+rVV10 single point with band energies, 5 runs (7 atoms, 4×4×4 k-mesh): from 7 s to 18 s (both of those: bands at 320 k-points) on 16 vCPUs, summing to 61 s.", "BoltzTraP2, band interpolation and Boltzmann transport (7 atoms, 4 bands, 682 irreducible k-points): 14 s on 4 vCPUs (AMD EPYC).", "Together these used 17 vCPU-minutes."]}}